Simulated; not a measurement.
{"formula": "CoOs(NH3)6(SCN)6", "space_group": "P-1", "property": "Bader charges", "method": {"name": "r²SCAN+rVV10, with Bader's analysis of the density", "program": "our DFT code", "known_error": "In our tests on over 100 crystals, our DFT code's and VASP's mean charges of an element differed by 0.01 e in the median, and by about 0.3 e at most, in perchlorates, where our DFT code's match a calculation with all the electrons."}, "notes": ["Sites are numbered by element in the order of the structure's list, and are given only where an element's atoms differ by 0.05 e or more.", "A Bader charge is not an oxidation state: in a salt it's usually smaller, and in an alloy it also counts how the atoms share the space.", "Our own script averages the atoms' charges, and gives any maximum of the density on a bond between two like atoms of a non-metal or metalloid to those atoms.", "The values leave out spin–orbit coupling.", "The remaining notes are on the crystal's structure and ground state.", "Without a U, the gap in r²SCAN+rVV10 of a compound with moments on an open d shell can be several times too narrow.", "The magnetic orders were compared without spin–orbit coupling, which is strong on Os, and can change which is lowest.", "r²SCAN+rVV10 can choose the wrong magnetic order, or give one to a crystal that really has none."], "structure": {"cell": {"a": 7.369, "b": 7.691, "c": 9.04, "alpha": 97.58, "beta": 98.11, "gamma": 95.77}, "sites": [["Co", "1a", 0, 0, 0], ["Os", "1h", 0.5, 0.5, 0.5], ["C", "2i", 0.1645, 0.4651, 0.6878], ["C", "2i", 0.2717, 0.8433, 0.4676], ["C", "2i", 0.4729, 0.6596, 0.1695], ["N", "2i", 0.0121, 0.2419, 0.9548], ["N", "2i", 0.1064, 0.9405, 0.8152], ["N", "2i", 0.1353, 0.5433, 0.8], ["N", "2i", 0.1619, 0.8914, 0.3808], ["N", "2i", 0.2513, 0.0455, 0.1122], ["N", "2i", 0.4543, 0.229, 0.8863], ["H", "2i", 0.0276, 0.9757, 0.7237], ["H", "2i", 0.0362, 0.6725, 0.9672], ["H", "2i", 0.0625, 0.7533, 0.1485], ["H", "2i", 0.1224, 0.8098, 0.791], ["H", "2i", 0.1428, 0.2945, 0.9479], ["H", "2i", 0.2338, 0.0111, 0.8242], ["H", "2i", 0.2521, 0.0434, 0.2251], ["H", "2i", 0.3204, 0.1627, 0.0986], ["H", "2i", 0.333, 0.9511, 0.0814], ["S", "2i", 0.209, 0.3565, 0.5291], ["S", "2i", 0.358, 0.504, 0.2419], ["S", "2i", 0.422, 0.7798, 0.5974]], "relaxed_in": "r²SCAN+rVV10", "starting_structure": "a calculated one from the Open Quantum Materials Database"}, "values": {"mean_charges_e": {"Co": 1.31, "Os": 0.87, "C": 0.6, "N": -1.25, "H": 0.44, "S": 0.21}, "charges_of_unlike_sites_e": {"N1": -1.13, "N2": -1.15, "N3": -1.36, "N4": -1.37, "N5": -1.12, "N6": -1.37, "S1": 0.23, "S2": 0.18, "S3": 0.21}, "mean_basin_volumes_Å3": {"Co": 7.8, "Os": 15.6, "C": 10.6, "N": 17.0, "H": 3.2, "S": 24.9}}, "ground_state": {"method": "r²SCAN+rVV10", "program": "our DFT code", "energy_above_hull_meV_per_atom": 147, "magnetic_order": "antiferromagnetic"}, "notes_on_the_results": {"notes": ["The remaining notes are on the crystal's structure and ground state.", "The crystal's relaxation began in space group R-3 with 44 atoms in the primitive cell, and didn't keep that symmetry."]}, "run_times": {"this_property": ["Our DFT code, r²SCAN+rVV10 single point with Bader charges (88 atoms, 64 k-points, spin-polarised): 8.8 min on 16 vCPUs (Intel Xeon)."]}}